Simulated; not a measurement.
{"formula": "Fe3Ti(PO4)6", "space_group": "R3", "property": "plasma frequency and Fermi velocity", "method": {"name": "r²SCAN+U (U = 2.5 eV on Fe and 1.4 eV on Ti)", "program": "The DFT code and BoltzTraP2 26.3.1", "known_error": "In our tests on 28 metals, its plasma frequencies missed the measured ones by 13% in the median and were mostly too high, most of all in the magnets Fe and FeSn, at 1.7 and 2.6 times the measured."}, "notes": ["BoltzTraP2 interpolated the bands from 226 irreducible k-points. The sums over the Fermi surface are at 300 K, without spin–orbit coupling. The plasma frequency is Drude's, unscreened. All electrons are taken to have one mean free path λ, which isn't calculated. Correlations that make electrons heavier are left out.", "These figures depend on the U, and this method can leave a real Mott insulator metallic.", "These are the figures of the magnetic order that is given, and can change much with that order.", "The remaining notes are on the crystal's structure and ground state.", "r²SCAN+U can choose the wrong magnetic order, or give one to a crystal that really has none."], "caution": "Some of these results are doubtful; see the notes after them.", "values": {"plasma_frequency_eV": 0.32, "rms_fermi_velocity_1e5_m_per_s": 0.54, "resistivity_times_mean_free_path_1e-16_ohm_m2": 283, "lowest_plasma_frequency_eV": 0.22, "highest_plasma_frequency_eV": 0.36, "resistivity_times_mean_free_path_along_best_axis_1e-16_ohm_m2": 232, "resistivity_times_mean_free_path_along_worst_axis_1e-16_ohm_m2": 501, "spin_polarisation_of_current_percent": -100}, "structure": {"cell": {"a": 8.592, "c": 22.064}, "sites": [["Fe", "3a", 0, 0, 0], ["Fe", "3a", 0, 0, 0.2204], ["Fe", "3a", 0, 0, 0.5044], ["Ti", "3a", 0, 0, 0.7212], ["P", "9b", 0.0495, 0.3791, 0.2802], ["P", "9b", 0.049, 0.6696, 0.7796], ["O", "9b", -0.0024, 0.8147, 0.7713], ["O", "9b", 0.007, 0.821, 0.0566], ["O", "9b", 0.0406, 0.2062, 0.5578], ["O", "9b", 0.0782, 0.2191, 0.2697], ["O", "9b", 0.1348, 0.4819, 0.6188], ["O", "9b", 0.1786, 0.7282, 0.1238], ["O", "9b", 0.1527, 0.4802, 0.3369], ["O", "9b", 0.181, 0.7233, 0.8326]], "relaxed_in": "r²SCAN+U (U = 2.5 eV on Fe and 1.4 eV on Ti)", "starting_structure": "a calculated one from the Alexandria database"}, "ground_state": {"method": "r²SCAN+U", "program": "dft", "energy_above_hull_meV_per_atom": 157, "magnetic_order": "ferromagnetic", "kind_of_order_is_decided_in_this_method": false}, "notes_on_the_results": {"notes": ["The plasma frequency is 0.36 eV in the ab plane and 0.22 along c, with a root mean square of 0.32.", "The resistivity times λ is 232 × 10⁻¹⁶ Ω m² in the ab plane and 501 along c, with a harmonic mean of 283.", "The mean plasma frequency is 0.00 eV for the majority spin and 0.32 eV for the minority spin, which add in squares. In these sums the two spins have 0.00 and 0.19 states per eV and atom. With one relaxation time, the current's spin polarisation is 100%, in favour of the minority spin.", "In this method it has few carriers, whose number rests on a slight overlap of the bands, so these figures are only rough.", "The remaining notes are on the crystal's structure and ground state.", "The magnetic order is undecided, since the lowest states are too close to rank with confidence.", "The gap depends on the order: in r²SCAN+U and on the same k-points, another state, with opposed spins and no net moment, has a gap of 0.20 eV.", "The Fe ions lie on a symmetry axis and, by a rough count from the net moment, may have their d level partly filled. Uniform strains that split it led to no clearly lower state, but no run started from a Jahn–Teller distortion that alternates from ion to ion. So r²SCAN+U could have missed a gap that needs such a distortion, or an order of the orbitals or charges.", "The crystal comes out as a metal with its U, which suits insulators: a U favours moments, and an order of charges or orbitals that would open a gap can be missed."]}, "run_times": {"this_property": ["r²SCAN+U single point with band energies, 7 runs (34 atoms, 6×6×6 k-mesh, spin-polarised): from 77 s (bands at 35 k-points) to 3.7 min (bands at 160 k-points) on 16 vCPUs (AMD EPYC), summing to 17 min.", "BoltzTraP2, band interpolation and Boltzmann transport, 3 runs (34 atoms, 16 bands): from 3 s (35 irreducible k-points) to 3 s (226 irreducible k-points) on 4 vCPUs (Intel Xeon), summing to 9 s.", "Together these used 4.6 vCPU-hours."]}}